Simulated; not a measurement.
{"formula": "AcNBr", "space_group": "C2/m", "property": "electric field gradients and quadrupole couplings", "method": {"name": "r²SCAN+rVV10", "program": "dft", "known_error": "In our tests on 74 crystals, 83 quadrupole couplings of various elements lay typically 10% from the measured ones, and within 25% four times in five, though small ones can be far off."}, "notes": ["The gradients are for atoms at rest. Vzz is the tensor's principal value of largest size. A coupling is the size of eQVzz/h, for the isotope's tabulated quadrupole moment Q (Stone, IAEA, INDC(NDS)-0833, 2021).", "We haven't compared a gradient at Ac with measurement, so the known error doesn't cover it.", "The values leave out spin–orbit coupling."], "caution": "The crystal's structure or ground state is in some doubt; see the notes after the results.", "values": {"sites": {"Ac": {"Vzz_1e21_V_per_m2": -21.4, "asymmetry": 0.48}, "N": {"Vzz_1e21_V_per_m2": 7.08, "asymmetry": 0.06, "isotope": "14N", "quadrupole_coupling_size_MHz": 3.5, "highest_NQR_line_MHz": 2.68}, "Br": {"Vzz_1e21_V_per_m2": 2.71, "asymmetry": 0.79, "Vzz_axis": "at 42° to its shortest bond (to Ac)", "isotope": "79Br", "quadrupole_coupling_size_MHz": 20.3, "highest_NQR_line_MHz": 11.1}}}, "structure": {"cell": {"a": 7.795, "b": 3.972, "c": 10.164, "beta": 103.55}, "sites": [["Ac", "4i", 0.0914, 0, 0.3573], ["N", "4i", 0.4069, 0, 0.4691], ["Br", "4i", 0.2963, 0, 0.8466]], "relaxed_in": "r²SCAN+rVV10", "starting_structure": "a calculated one from the Open Quantum Materials Database"}, "ground_state": {"method": "r²SCAN+rVV10", "program": "dft", "energy_above_hull_meV_per_atom": 83, "magnetic_order": "none"}, "notes_on_the_results": {"notes": ["By Löwdin's projections, Br's p orbital along the axis of Vzz holds 1.75 electrons, and the two across it 1.76 each on average. These counts move charge from anions to cations, so they compare only between sites with like neighbours, and to about 0.03 electron. In our tests an imbalance of under 0.2 electron followed the gradient poorly.", "The remaining notes are on the crystal's structure and ground state.", "At its size, the gap in r²SCAN+rVV10 is typically 20 to 40% too narrow, by our tests, and can be under half the real one."]}, "run_times": {"this_property": ["r²SCAN+rVV10 single point with electric field gradients (6 atoms, 240 k-points): 29 s on 4 vCPUs (Intel Xeon).", "r²SCAN+rVV10 single point (6 atoms, 240 k-points): 36 s on 4 vCPUs (Intel Xeon).", "Together these used 4.3 vCPU-minutes."]}}